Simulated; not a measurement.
{"formula": "KPb2InBr6", "space_group": "R3", "property": "orbital make-up of the electronic states", "method": {"name": "r²SCAN+rVV10, with Löwdin's projections of the states", "program": "our DFT code", "known_error": "In our tests on 61 crystals, our DFT code and VASP agreed within 0.05 eV on a centre and 1 point on a share nine times in ten, but another choice of orbitals often changes a share by 10 to 60% of itself, and typically moves a centre by 0.1 eV, or by 0.3 for an early metal's d and 0.7 for a metal's p."}, "notes": ["Our DFT code projects the states on free atoms' orbitals, made orthogonal by Löwdin's method, and our own script averages over energy, so counts and shares are approximate.", "A shell's centre is the mean energy of the middle 80% of its filled states, over all its element's atoms, and its marks are the means around their 10% and 90% points. Its count includes its share of the bonds, so a formally empty shell has one too.", "Energies are from the valence-band top, and states are counted down to −17 eV. A shell may have gaps between its marks, so its centre is a mean and needn't be a level. Weight in a distant band can pull a mark far out, and the centre too.", "The shares of the highest filled and the lowest empty state are means over any states that are degenerate with them. Those within 0.3 eV can differ, since a flatter band nearby can outweigh that state.", "The rest of the states lies in shells that aren't named, such as most elements' outer s, or in no orbital, as between the atoms. Most metals' empty p shells aren't projected on, so their neighbours' counts and shares take in part of that weight.", "These states are calculated without spin–orbit coupling, which would split Br 4p, In 5p and Pb 6p.", "The remaining notes are on the crystal's structure and ground state.", "Without spin–orbit coupling, the gap in r²SCAN+rVV10 of a halide of Tl or Pb is typically about 10% too narrow.", "With spin–orbit coupling a gap in r²SCAN+rVV10 is usually too narrow, so it needn't be nearer the real one than the gap without."], "structure": {"cell": {"a": 8.115, "c": 19.519}, "sites": [["K", "3a", 0, 0, 0], ["Pb", "3a", 0, 0, 0.2189], ["Pb", "3a", 0, 0, 0.7176], ["In", "3a", 0, 0, 0.499], ["Br", "9b", 0.066, 0.3657, 0.2865], ["Br", "9b", 0.0735, 0.7169, 0.7909]], "relaxed_in": "r²SCAN+rVV10", "starting_structure": "a calculated one from the Alexandria database"}, "values": {"filled_shells": {"K 3p": {"electrons_per_atom": 6.0, "centre_eV": -12.84, "lower_mark_eV": -12.9, "upper_mark_eV": -12.8}, "Pb 6s": {"electrons_per_atom": 2.0, "centre_eV": -6.89, "lower_mark_eV": -8.5, "upper_mark_eV": -1.1}, "Pb 6p": {"electrons_per_atom": 1.4, "centre_eV": null, "lower_mark_eV": null, "upper_mark_eV": -2.0}, "In 5s": {"electrons_per_atom": 2.0, "centre_eV": -2.1, "lower_mark_eV": -3.9, "upper_mark_eV": -0.1}, "In 5p": {"electrons_per_atom": 0.8, "centre_eV": null, "lower_mark_eV": null, "upper_mark_eV": -1.6}, "Br 4p": {"electrons_per_atom": 5.5, "centre_eV": -2.07, "lower_mark_eV": -3.5, "upper_mark_eV": -1.1}}, "shares_within_0.3_eV_of_the_valence_band_top_percent": {"Br 4p": 52, "In 5s": 43, "In 5p": 1, "Pb 6s": 1, "Pb 6p": 1, "the rest": 2}, "shares_within_0.3_eV_of_the_conduction_band_bottom_percent": {"Pb 6p": 72, "Br 4p": 8, "In 5p": 8, "the rest": 12}, "shares_of_the_highest_filled_state_percent": {"Br 4p": 55, "In 5s": 42, "Pb 6s": 1, "In 5p": 1, "the rest": 1}, "shares_of_the_lowest_empty_state_percent": {"Pb 6p": 80, "Br 4p": 6, "In 5p": 2, "the rest": 12}}, "ground_state": {"method": "r²SCAN+rVV10", "program": "our DFT code", "energy_above_hull_meV_per_atom": 60, "magnetic_order": "none"}, "notes_on_the_results": {"notes": ["Part of Pb 6p lies far down, among the s bands, which pull its lower mark down to −14.4 eV, and can pull its centre too, which comes out at −4.27 eV, so neither is given as a value.", "Part of In 5p lies far down, among the s bands, which pull its lower mark down to −14.4 eV, and can pull its centre too, which comes out at −4.08 eV, so neither is given as a value.", "The highest energy at which K 3p holds most of the states is −12.80 eV, and the next band begins 4.50 eV above that."]}, "run_times": {"this_property": ["Our DFT code, r²SCAN+rVV10 single point with density of states (10 atoms, 4×4×4 k-mesh, 9×9×9 k-mesh for the density of states): 47 s on 16 vCPUs (Intel Xeon)."]}}